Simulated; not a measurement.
{"formula": "Mg4SnSb", "space_group": "P4/mmm", "property": "optical response and colour of a metal", "method": {"name": "r²SCAN", "program": "dft", "known_error": "In our tests on 21 metals, its reflectance near 633 nm missed the measured one by 4 percentage points in the median, but by 19 to 28 in copper, TiN and AuAl₂, and in an earlier test by 38 in VN."}, "notes": ["The spectrum is that of independent particles, without local fields or spin–orbit coupling. The free electrons' damping isn't calculated, but taken as 0.1 eV. The transitions between bands are smeared by 0.1 eV, and their lifetimes, which would smooth peaks and dips, are left out.", "A reflectance is a flat surface's at normal incidence, and the colour is that of its mirror reflection in daylight. They and ε are means over polarisations. The film is free-standing and has that mean ε, and the sunlight is AM1.5G. The sphere is far smaller than the wavelength, and a value for a range is a mean over photon energy.", "The lowest plasmon is taken as the first energy at which ε₁ rises through zero with an ε₂ under 2, or under 5 if that zero is sharp. The strongest peak of energy loss can lie far higher."], "structure": {"cell": {"a": 4.807, "c": 6.805}, "sites": [["Mg", "4i", 0, 0.5, 0.242], ["Sn", "1a", 0, 0, 0], ["Sb", "1d", 0.5, 0.5, 0.5]], "relaxed_in": "r²SCAN", "starting_structure": "a calculated one from the Alexandria database"}, "values": {"unscreened_plasma_energy_of_free_electrons_eV": 4.84, "least_unscreened_plasma_energy_over_polarisations_eV": 4.71, "polarisation_of_plasmon_and_onset": "none, as they are those of the mean ε", "lowest_plasmon_eV": 1.46, "interband_onset_eV": null, "width_of_clear_window_above_plasmon_eV": 0.0, "reflectance_percent": {"450 nm": 51, "550 nm": 41, "633 nm": 30, "650 nm": 27}, "permittivity_at_633_nm": {"ε1": 11, "ε2": 2.8}, "interband_ε2": {"0.5 eV": 22, "0.75 eV": 4.7, "1 eV": 1.3, "1.25 eV": 1.4, "1.5 eV": 1.5, "2 eV": 3.0, "3 eV": 27, "5 eV": 5.2}, "colour_CIELAB": {"L*": 69, "a*": -4, "b*": -12, "C*": 12}, "sunlight_absorbed_by_an_opaque_piece_percent": 50, "daylight_through_a_10_nm_film_percent": 37, "width_of_hyperbolic_range_eV": 0.0, "absorption_of_a_small_sphere_in_water_um2_per_um3": {"400 to 700 nm": 6.6, "700 to 1350 nm": 16}, "mean_interband_ε2_from_800_to_2500_nm": 4.4}, "ground_state": {"method": "r²SCAN", "program": "dft", "energy_above_hull_meV_per_atom": 101, "magnetic_order": "none"}, "notes_on_the_results": {"notes": ["The free electrons' plasma energy is 4.84 eV (4.9 across c and 4.7 along c). With the transitions between bands, the lowest plasmon lies at 1.46 eV, where the mean ε₁ rises through zero and ε₂, with the free electrons' part, is 2.2. With such a loss a zero counts only if its width is under a fifth of its energy, and this one's width is 0.21 eV, which depends on the assumed damping. By axis, the lowest plasmons are: 1.46 eV across c and 1.47 eV along c.", "Up to 8 eV, the mean ε₂ of the transitions between bands has a local peak of 27 at 2.9 eV. It is already over 1 at 0.3 eV, the lowest energy that is looked at, so no onset is given. It is over 1 at the plasmon, so no clear window, in which it would stay under 1, opens there.", "At 633 nm, depending on the polarisation, it reflects 31% across c and 27% along c, a contrast of 4 points.", "Between 0.5 and 5 eV, a small sphere of it in water absorbs with its most prominent peak at 1.32 eV, where its cross-section for each volume is 57 μm² per μm³ and ε is −3.4 + 2.4i. By 5 eV that cross-section has risen further, to 84. The sphere's plasmon needs ε₁ near −3.5 and a small ε₂.", "From 3.02 eV to 3.30 eV, ε₁ is negative for one polarisation and positive for another. But to count as hyperbolic it has to be larger in size than ε₂ in both, and no such range is 0.05 eV wide. Within that stretch it comes nearest at 3.05 eV, where ε is 1.7 + 21i across c and −3.2 + 33i along c."]}, "run_times": {"this_property": ["r²SCAN single point with independent-particle optics (6 atoms, 392 k-points, 196-point k-mesh for the optics, 82 bands, k·p interpolation between the k-points): 45 s on 4 vCPUs (AMD EPYC)."]}}